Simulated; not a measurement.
{"formula": "BaAgSeF", "space_group": "P4/nmm", "property": "point defect", "of": {"defect": "Se vacancy"}, "method": {"name": "r²SCAN supercell at one k-point, searched from several starting structures in PBEsol, corrected for its size, and set against HSE06's band edges", "program": "VASP 6.6.1, with our DFT code for the band edges and the permittivity, and pydefect 0.10.1 for the correction", "known_error": "Seven anion vacancies' levels were 0.6 eV from measured ones on average; formation energies were 0.5 eV off for Schottky and Frenkel pairs, nearly all in halides, and a like calculation of neutral oxygen vacancies was 0.8 eV off."}, "notes": ["Charges from +2 to −4 were calculated, in a supercell of 48 atoms whose images lie 9.7 Å apart. There, at one mean-value k-point, away from Γ, VASP relaxed 20 defect structures with PBEsol, and then, with r²SCAN, the best at each charge that the defect held. A relaxation stops, often at its first step in the second functional, once it is predicted to gain under 4 meV more in the first or 8 meV in the second, and that gain is counted. One that runs out of steps may have up to 50 meV left. The size correction (after Kumagai and Oba) uses a static permittivity of 12.7 to 14.8 by axis.", "F₂ is taken as no richer than at 1000 K and 1 bar, and all else is at 0 K.", "The remaining notes are on the crystal's structure and ground state.", "r²SCAN puts Cu's and Ag's filled d levels too high, so such a compound's gap is typically 0.6 to 1.1 eV too narrow, and can close."], "caution": "Some of these results are doubtful; see the notes after them.", "values": {"host_band_gap_eV": 2.27, "stable_charges": [2, 1, 0], "transition_levels": [{"charges": "+2/+1", "above_valence_band_eV": 0.66, "below_conduction_band_eV": 1.6}, {"charges": "+1/0", "above_valence_band_eV": 0.68, "below_conduction_band_eV": 1.58}], "formation_energy_with_fermi_level_at_valence_band_top_eV": {"+2": 0.41, "+1": 1.07, "0": 1.75, "-1": 4.32, "-2": 6.85}, "formation_energy_with_fermi_level_in_mid_gap_eV": 1.75, "growth_for_these_energies": {"favours_the_defect": "most", "chemical_potentials_from_elements_at_0_K_eV": {"Se": -0.92}, "in_equilibrium_with": ["elemental Ag", "solid BaF₂ from the Materials Project", "solid BaSe from the Materials Project"]}, "opposite_growth": {"chemical_potentials_from_elements_at_0_K_eV": {"Se": 0.0}, "in_equilibrium_with": ["elemental Se"], "adds_to_formation_energy_eV": 0.92}, "unpaired_electrons": {"+2": 0, "+1": 1, "0": 0}, "capture_of_a_carrier": {"charge_before": 1, "captures": "electron", "zero_phonon_line_eV": 1.58, "relaxation_energy_eV": 0.56, "mean_phonon_energy_meV": 16, "huang_rhys_factor": 35.8, "classical_barrier_to_nonradiative_capture_eV": 0.47, "emission_peak_if_radiative_eV": 1.03, "emission_width_at_300_K_eV": 0.41}}, "structure": {"origin_choice": 2, "cell": {"a": 4.354, "c": 9.489}, "sites": [["Ag", "2a", 0.75, 0.25, 0], ["Ba", "2c", 0.25, 0.25, 0.3411], ["Se", "2c", 0.25, 0.25, 0.8185], ["F", "2b", 0.75, 0.25, 0.5]], "relaxed_in": "r²SCAN", "starting_structure": "a calculated one from the Materials Project"}, "ground_state": {"method": "r²SCAN", "program": "our DFT code", "energy_above_hull_meV_per_atom": 0, "magnetic_order": "none"}, "notes_on_the_results": {"notes": ["Aligned by the mean electrostatic potential, HSE06's valence-band top lies 0.39 eV below r²SCAN's, and its conduction-band bottom 0.17 eV above r²SCAN's, whose gap is 1.71 eV with the supercell's settings. Unless it is said below, a deep level stays put while those edges move, so its depth changes by that edge's shift.", "No negative state was found to be stable in the gap (though the crossing (0/−1) lies only 0.30 eV inside the conduction band).", "At a charge of +2, its 4 nearest Ag (at first 2.78 Å away) move about 0.4 Å outwards. At a charge of +1, with one unpaired electron, its 4 nearest Ag (at first 2.78 Å away) move about 0.1 Å inwards. At a charge of 0, its 4 nearest Ag (at first 2.78 Å away) move about 0.3 Å inwards.", "At a charge of +1 the defect can capture an electron from the conduction-band bottom, which frees 1.58 eV. The atoms then move, by 4.3 amu^½ Å in mass-weighted distance, and give 0.56 eV to phonons, so the emission peaks at 1.03 eV. Of that relaxation, 0.23 eV is the correction for the cell's size, mostly for the ions' polarisation beyond it. The motion and its forces are only those within the cell. By the forces that set off that motion, the phonons' mean energy is 16 meV, and so the Huang–Rhys factor is 36. That makes the band 0.22 eV wide at half its height in the cold, and 0.41 eV at 300 K. The two states' parabolas cross 0.47 eV up, which is the classical barrier to capture without light. Any error in HSE06's gap passes into these energies. Stiff modes rule the phonons' mean energy, so the Huang–Rhys factor is a lower bound. In our tests in GaN, this method's emission peaks were 0.15 to 0.9 eV too low.", "With the Fermi level at the valence-band top, the formation energy is 9.86 eV at a charge of −3 and 12.87 eV at −4. By these runs those charges are never stable, and in a larger cell the defect may not keep them.", "The charge +1 is stable by only 0.01 eV, which is within this method's error, so it may not be stable at all."]}, "run_times": {"this_property": ["Our DFT code, r²SCAN single point (8 atoms, 64 k-points): 11 s on 4 vCPUs (AMD EPYC).", "Our DFT code, HSE06 single point (8 atoms, 64 k-points): 13 s on 16 vCPUs (AMD EPYC).", "Our DFT code, r²SCAN single point with band energies (8 atoms, 147 k-points, bands at 4 k-points): 11 s on 4 vCPUs (AMD EPYC).", "Our DFT code, r²SCAN DFPT Γ-point phonons, permittivity and Born charges with their ground state (8 atoms, 72 k-points, further k-points of its own for the field's response): 31 s on 16 vCPUs (AMD EPYC).", "pydefect, finite-size charge corrections, 24 runs: 2 to 4 s each on 4 vCPUs, summing to 62 s.", "Its runs, timed or not, include those on the perfect crystal, and any on an element, but not those behind its hull of competing phases."]}}